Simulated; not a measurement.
{"formula": "NaPu4O12", "space_group": "P-1", "property": "magnetic ground state among collinear orders", "method": {"name": "r²SCAN+U (U = 1 eV on Pu)", "program": "dft", "known_error": "Our tests don't give its error for the magnetic order of a compound of Np or Pu, and it can choose the wrong order, or give one to a crystal that really has none."}, "notes": ["The moments are spins alone, and a site's is that within a sphere whose radius is about 0.4 of its atom's shortest bond.", "A label such as Pu3 counts that element's sites, in the structure's order.", "The values with spin–orbit coupling rest on a further run, with no atom moved and the spins started along c. All the others leave it out. A small change in an actinide's spin doesn't show that the coupling matters little.", "The moments on plutonium are the spins alone, without the orbital moment, which opposes the spin and is usually as large or larger. The real moments on plutonium, and their order, may be quite different, or they may vanish.", "With spin–orbit coupling a gap in r²SCAN+U is usually too narrow, so it needn't be nearer the real one than the gap without.", "With a U, an order of the f orbitals can distort a crystal far more than it really does."], "caution": "Some of these results are doubtful; see the notes after them.", "structure": {"cell": {"a": 6.801, "b": 7.15, "c": 7.22, "alpha": 110.08, "beta": 108, "gamma": 108.05}, "sites": [["Na", "1a", 0, 0, 0], ["Pu", "1b", 0, 0, 0.5], ["Pu", "1c", 0, 0.5, 0], ["Pu", "1d", 0.5, 0, 0], ["Pu", "1h", 0.5, 0.5, 0.5], ["O", "2i", 0.0788, 0.829, 0.3058], ["O", "2i", 0.1641, 0.4109, 0.186], ["O", "2i", 0.2112, 0.9684, 0.7927], ["O", "2i", 0.2703, 0.6685, 0.0053], ["O", "2i", 0.3043, 0.3321, 0.5737], ["O", "2i", 0.4574, 0.1702, 0.2432]], "relaxed_in": "r²SCAN+U (U = 1 eV on Pu)", "starting_structure": "a calculated one from the Alexandria database"}, "values": {"magnetic_order": "ferrimagnetic", "kind_of_order_is_decided_in_this_method": true, "net_moment_μB_per_formula_unit": 7.0, "magnetisation_T": 0.29, "site_moments_μB": {"Pu3": 1.96, "Pu4": 2.52, "Pu2": -0.93, "Pu1": 2.55, "O4": 0.04, "O5": -0.15, "O3": -0.09, "O2": 0.03, "O6": -0.11, "O1": -0.14}, "with_spin_orbit": {"sizes_of_spin_moments_μB": {"Pu": {"from": 0.85, "to": 2.41}, "O": {"from": 0.03, "to": 0.14}}, "net_spin_moment_μB_per_formula_unit": 6.68}, "without_it_on_the_same_k_points": {"sizes_of_spin_moments_μB": {"Pu": {"from": 0.93, "to": 2.55}, "O": {"from": 0.03, "to": 0.15}}, "net_spin_moment_μB_per_formula_unit": 7.0}, "list_of_orders": [{"order": "the ground state's order (spins opposed in all of the Pu2–Pu3 pairs at 4.10 Å, none of the Pu3–Pu4 pairs at 4.12 Å, all of the Pu1–Pu2 pairs at 4.12 Å, none of the Pu1–Pu3 pairs at 4.12 Å, all of the Pu2–Pu4 pairs at 4.12 Å and none of the Pu3–Pu4 pairs at 5.74 Å)", "energy_meV_per_magnetic_atom": -2.9}, {"order": "spins opposed in all of the Pu2–Pu3 pairs at 4.10 Å, none of the Pu3–Pu4 pairs at 4.12 Å, all of the Pu1–Pu2 pairs at 4.12 Å, all of the Pu1–Pu3 pairs at 4.12 Å, none of the Pu2–Pu4 pairs at 4.12 Å and all of the Pu3–Pu4 pairs at 5.74 Å", "energy_meV_per_magnetic_atom": -1.6}, {"order": "spins opposed in half of the Pu2–Pu3 pairs at 4.10 Å, none of the Pu3–Pu4 pairs at 4.12 Å, all of the Pu1–Pu2 pairs at 4.12 Å, half of the Pu1–Pu3 pairs at 4.12 Å, half of the Pu2–Pu4 pairs at 4.12 Å and none of the Pu3–Pu4 pairs at 5.74 Å", "energy_meV_per_magnetic_atom": -0.5}, {"order": "parallel spins", "energy_meV_per_magnetic_atom": 0}]}, "ground_state": {"method": "r²SCAN+U", "program": "dft", "energy_above_hull_meV_per_atom": 149}, "notes_on_the_results": {"notes": ["By their coarse meshes of k-points, the list's energies can be several meV off.", "The crystal's relaxation began in space group Immm with 17 atoms in the primitive cell, and didn't keep that symmetry.", "Spins are opposed in all of the Pu2–Pu3 pairs at 4.10 Å and in all of the Pu1–Pu2 pairs at 4.12 Å. The pairs that O bridges at over 140° are Pu–O–Pu at 4.10 Å (148 to 154°) and 4.12 Å (150 to 154°), half opposed.", "This is the lowest state found from 35 collinear starts. The list's distances and energies, per Pu, are from rougher runs with fewer k-points, on the structure relaxed from parallel spins. With the full k-points, and relaxed only where that promised a gain, this state lies 2.9 meV per Pu below parallel spins. Relaxing this order promised next to no gain, so its structure is the one to which the parallel start relaxed. The list leaves out further states, from −0.4 up.", "The electrons with a U may settle in several states, and this is the lowest that a search found in this cell. The orbitals with a U have less symmetry than the starting structure, and the atoms were free to follow."]}}